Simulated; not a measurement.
{"formula": "Rb2CdSnSe4", "space_group": "I-42m", "property": "orbital make-up of the electronic states", "method": {"name": "r²SCAN+rVV10, with Löwdin's projections of the states", "program": "our DFT code", "known_error": "In our tests on 61 crystals, our DFT code and VASP agreed within 0.05 eV on a centre and 1 point on a share nine times in ten, but another choice of orbitals often changes a share by 10 to 60% of itself, and typically moves a centre by 0.1 eV, or by 0.3 for an early metal's d and 0.7 for a metal's p."}, "notes": ["Our DFT code projects the states on free atoms' orbitals, made orthogonal by Löwdin's method, and our own script averages over energy, so counts and shares are approximate.", "A shell's centre is the mean energy of the middle 80% of its filled states, over all its element's atoms, and its marks are the means around their 10% and 90% points. Its count includes its share of the bonds, so a formally empty shell has one too.", "In our tests against measurement (in arXiv:1505.05245 and arXiv:2007.11150), r²SCAN put the d states of Zn and Cd 1.6 to 3.2 eV too high.", "Energies are from the valence-band top, and states are counted down to −17 eV. A shell may have gaps between its marks, so its centre is a mean and needn't be a level. Weight in a distant band can pull a mark far out, and the centre too.", "The shares of the highest filled and the lowest empty state are means over any states that are degenerate with them. Those within 0.3 eV can differ, since a flatter band nearby can outweigh that state.", "The rest of the states lies in shells that aren't named, such as most elements' outer s, or in no orbital, as between the atoms. At the lowest empty state it is so large that the named shells are a poor description. Most metals' empty p shells aren't projected on, so their neighbours' counts and shares take in part of that weight.", "These states are calculated without spin–orbit coupling, which would split Rb 4p, Se 4p and Sn 5p.", "The remaining notes are on the crystal's structure and ground state.", "The gap in r²SCAN+rVV10 is typically 20 to 30% too narrow, by our tests.", "With spin–orbit coupling a gap in r²SCAN+rVV10 is usually too narrow, so it needn't be nearer the real one than the gap without."], "structure": {"cell": {"a": 8.259, "c": 7.007}, "sites": [["Rb", "4c", 0, 0.5, 0], ["Cd", "2a", 0, 0, 0], ["Sn", "2b", 0, 0, 0.5], ["Se", "8i", 0.1676, 0.1676, 0.2659]], "relaxed_in": "r²SCAN+rVV10", "starting_structure": "a calculated one, made by putting other elements into a structure from the Materials Project or the Crystallography Open Database and relaxing it with the learned potential PET-OMat"}, "values": {"filled_shells": {"Rb 4p": {"electrons_per_atom": 6.0, "centre_eV": -10.31, "lower_mark_eV": -10.8, "upper_mark_eV": -10.1}, "Cd 4d": {"electrons_per_atom": 10.0, "centre_eV": -7.61, "lower_mark_eV": -7.7, "upper_mark_eV": -7.5}, "Sn 5s": {"electrons_per_atom": 1.3, "centre_eV": -7.39, "lower_mark_eV": -12.7, "upper_mark_eV": -6.0}, "Sn 5p": {"electrons_per_atom": 2.1, "centre_eV": null, "lower_mark_eV": null, "upper_mark_eV": -2.0}, "Se 4p": {"electrons_per_atom": 4.9, "centre_eV": -1.42, "lower_mark_eV": -3.8, "upper_mark_eV": -0.4}}, "shares_within_0.3_eV_of_the_valence_band_top_percent": {"Se 4p": 96, "Cd 4d": 1, "the rest": 3}, "shares_within_0.3_eV_of_the_conduction_band_bottom_percent": {"Se 4p": 50, "Sn 5s": 29, "Sn 5p": 1, "the rest": 20}, "shares_of_the_highest_filled_state_percent": {"Se 4p": 97, "Cd 4d": 1, "the rest": 2}, "shares_of_the_lowest_empty_state_percent": {"Se 4p": 34, "Sn 5s": 13, "the rest": 52}}, "ground_state": {"method": "r²SCAN+rVV10", "program": "our DFT code", "energy_above_hull_meV_per_atom": 0, "magnetic_order": "none"}, "notes_on_the_results": {"notes": ["Part of Sn 5p lies far down, among the s bands, which pull its lower mark down to −12.0 eV, and can pull its centre too, which comes out at −4.67 eV, so neither is given as a value.", "The highest energy at which Rb 4p holds most of the states is −9.87 eV, and the next band begins 2.15 eV above that."]}, "run_times": {"this_property": ["Our DFT code, r²SCAN+rVV10 single point with density of states (8 atoms, 5×5×5 k-mesh, 11×11×11 k-mesh for the density of states): 40 s on 16 vCPUs (Intel Xeon)."]}}